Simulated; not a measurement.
{"formula": "Yb2(CN2)3", "space_group": "R-3c", "property": "magnetic ground state among collinear orders", "method": {"name": "r²SCAN", "program": "dft", "known_error": "On compounds of Ce, Yb and the actinides in our tests, it told rightly whether a magnet has a net moment or is an antiferromagnet in 29 of 41, and gave moments to 30 of 43 that have no magnetic order."}, "notes": ["The moments are spins alone, and a site's is that within a sphere whose radius is about 0.4 of its atom's shortest bond.", "The values with spin–orbit coupling rest on a further run, with no atom moved and the spins started along c. All the others leave it out.", "r²SCAN binds trivalent Yb too weakly, by about 0.6 eV for each Yb atom beyond its usual error, and divalent YbCl₂ by 0.4, in our tests against measurement. It also puts Yb's filled 4f levels too high, which narrows the gap of a compound of divalent Yb or closes it.", "Beside the open 4f shell of trivalent Ce, Eu or Yb, the gap in r²SCAN usually opens at the 4f levels, and was 4 to 8 times too narrow in our tests on five oxides."], "caution": "Some of these results are doubtful; see the notes after them.", "structure": {"cell": {"a": 6.293, "c": 29.728}, "sites": [["Yb", "12c", 0, 0, 0.1641], ["C", "18e", 0.2968, 0, 0.25], ["N", "36f", 0.0049, 0.4076, 0.9557]], "relaxed_in": "r²SCAN", "starting_structure": "a calculated one from the Materials Project"}, "values": {"magnetic_order": "ferromagnetic", "kind_of_order_is_decided_in_this_method": false, "net_moment_μB_per_formula_unit": 2.0, "magnetisation_T": 0.14, "site_moments_μB": {"Yb": 0.85}, "with_spin_orbit": {"sizes_of_spin_moments_μB": {"Yb": 0.78}, "net_spin_moment_μB_per_formula_unit": 1.82}, "without_it_on_the_same_k_points": {"sizes_of_spin_moments_μB": {"Yb": 0.85}, "net_spin_moment_μB_per_formula_unit": 2.0}, "list_of_orders_from_another_structure_or_filling": [{"order": "spins opposed in 1/3 of the Yb–Yb pairs at 3.64 Å and all at 5.11 Å", "energy_meV_per_magnetic_atom": -1.9}, {"order": "parallel spins", "energy_meV_per_magnetic_atom": 0}, {"order": "spins opposed in 2/3 of the Yb–Yb pairs at 3.64 Å and none at 5.11 Å", "energy_meV_per_magnetic_atom": 0.1}, {"order": "spins opposed in half of the Yb–Yb pairs at 3.64 Å and half at 5.11 Å", "energy_meV_per_magnetic_atom": 0.8}, {"order": "spins opposed in all of the Yb–Yb pairs at 3.64 Å and none at 5.11 Å", "energy_meV_per_magnetic_atom": 3.7}]}, "ground_state": {"method": "r²SCAN", "program": "dft", "energy_above_hull_meV_per_atom": 0}, "notes_on_the_results": {"notes": ["Opposed spins lay about as low or lower in the rougher runs, and that order may not have been relaxed in the structure by which parallel spins then gained, so the kind of order isn't decided.", "By their coarse meshes of k-points, the list's energies can be several meV off.", "The runs in the list of orders had another structure, spin state or filling of the orbitals than the ground state, so their energies don't measure the coupling of its spins.", "Learned potentials relaxed some other structures of this formula and put them higher, and DFT didn't calculate them, so one may still be lower.", "This is the lowest state found from 21 collinear starts. The list's distances and energies, per Yb, are from rougher runs with fewer k-points, on one structure close to the final one. With the two compared states relaxed and with the full k-points, the best other state lies 1.9 meV per Yb higher. The list leaves out further states, from +4.0 up.", "Parallel spins gain 142 meV per Yb on leaving the crystal's symmetry, under which the electrons share a degenerate level's orbitals equally. That comes from filling some of those orbitals rather than others, together with the distortion, and mostly from the filling if the atoms hardly move.", "Spin–orbit coupling, which the search of orders leaves out, splits an f shell's levels by itself, so the real crystal may gain nothing by distorting.", "A distortion to a lower symmetry strains the crystal by up to 0.2% and shifts atoms by up to 0.02 Å, which is averaged out in the structure that is given."]}}